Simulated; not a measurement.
{"formula": "La2Rh4Ga3Ge", "space_group": "P-4m2", "property": "optical response and colour of a metal", "method": {"name": "r²SCAN", "program": "dft", "known_error": "In our tests on 21 metals, its reflectance near 633 nm missed the measured one by 4 percentage points in the median, but by 19 to 28 in copper, TiN and AuAl₂, and in an earlier test by 38 in VN."}, "notes": ["The spectrum is that of independent particles, without local fields or spin–orbit coupling. The free electrons' damping isn't calculated, but taken as 0.1 eV. The transitions between bands are smeared by 0.1 eV, and their lifetimes, which would smooth peaks and dips, are left out.", "A reflectance is a flat surface's at normal incidence, and the colour is that of its mirror reflection in daylight. They and ε are means over polarisations. The film is free-standing and has that mean ε, and the sunlight is AM1.5G. The sphere is far smaller than the wavelength, and a value for a range is a mean over photon energy.", "r²SCAN misplaces the f levels of La, so the transitions from or to them are unreliable.", "The lowest plasmon is taken as the first energy at which ε₁ rises through zero with an ε₂ under 2, or under 5 if that zero is sharp. The strongest peak of energy loss can lie far higher. Over 8 eV ε₁ often grazes zero, so the plasmon can be many eV wide, and another zero could have counted. Its energy hasn't been tested against measurement."], "values": {"unscreened_plasma_energy_of_free_electrons_eV": 3.57, "least_unscreened_plasma_energy_over_polarisations_eV": 2.33, "polarisation_of_plasmon_and_onset": "across c", "lowest_plasmon_eV": 12.8, "interband_onset_eV": null, "reflectance_percent": {"450 nm": 50, "550 nm": 55, "633 nm": 54, "650 nm": 54}, "permittivity_at_633_nm": {"ε1": -0.81, "ε2": 19}, "interband_ε2": {"0.5 eV": 49, "0.75 eV": 50, "1 eV": 46, "1.25 eV": 35, "1.5 eV": 20, "2 eV": 19, "3 eV": 13, "5 eV": 6.2}, "plasmonic_quality_−ε1/ε2_at_633_nm": 0.04, "colour_CIELAB": {"L*": 79, "a*": -1, "b*": 4, "C*": 4}, "sunlight_absorbed_by_an_opaque_piece_percent": 41, "daylight_through_a_10_nm_film_percent": 26, "width_of_hyperbolic_range_eV": 0.0, "absorption_of_a_small_sphere_in_water_um2_per_um3": {"400 to 700 nm": 18, "700 to 1350 nm": 5.5}, "mean_interband_ε2_from_800_to_2500_nm": 40}, "structure": {"cell": {"a": 4.369, "c": 9.844}, "sites": [["La", "2g", 0, 0.5, 0.242], ["Rh", "1a", 0, 0, 0], ["Rh", "1b", 0.5, 0.5, 0], ["Rh", "2g", 0, 0.5, 0.623], ["Ga", "1c", 0.5, 0.5, 0.5], ["Ga", "2g", 0, 0.5, 0.877], ["Ge", "1d", 0, 0, 0.5]], "relaxed_in": "r²SCAN", "starting_structure": "a calculated one from the Alexandria database"}, "ground_state": {"method": "r²SCAN", "program": "dft", "energy_above_hull_meV_per_atom": 37, "magnetic_order": "none"}, "notes_on_the_results": {"notes": ["The free electrons' plasma energy is 3.57 eV (4.1 across c and 2.3 along c). The plasmon is given for light polarised across c, where the crystal conducts best. That polarisation's ε₁ first rises through zero at 1.76 eV, but with an ε₂ of 18 that is too damped to count as a plasmon. The lowest zero that is sharp, or has little loss, is the plasmon at 12.80 eV.", "For light polarised across c, the ε₂ of the transitions between bands is already over 1 at 0.3 eV, the lowest energy that is looked at, so no onset is given. A clear window, in which it stays under 1 just above the plasmon, is looked for only where the plasmon lies under 5 eV.", "At 633 nm, depending on the polarisation, it reflects 55% across c and 52% along c, a contrast of 3 points.", "The absorption of a small sphere of it in water has no strong, clear peak between 0.5 and 5 eV, but rises to 71 μm² per μm³ by 5 eV. The sphere's plasmon needs ε₁ near −3.5 and a small ε₂.", "From 5.29 eV to 6.42 eV, ε₁ is negative for one polarisation and positive for another, and that is the widest of several such stretches. But to count as hyperbolic it has to be larger in size than ε₂ in both, and no such range is 0.05 eV wide. Within that stretch it comes nearest at 5.76 eV, where ε is 1.5 + 5.7i across c and −1.2 + 6.2i along c."]}, "run_times": {"this_property": ["r²SCAN single point with independent-particle optics (10 atoms, 294 k-points, 147-point k-mesh for the optics, 173 bands, k·p interpolation between the k-points): 1.8 min on 4 vCPUs (AMD EPYC)."]}}